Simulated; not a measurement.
{"formula": "EuVO4", "space_group": "I4_1/amd", "property": "relaxed structure and ground state", "method": {"name": "vdW-DF3-opt2", "program": "VASP 6.6.1", "in_general": "The crystal is relaxed with density functional theory in VASP, a plane-wave PAW code, using vdW-DF3-opt2, a nonlocal van der Waals functional, with spin. DFT starts from a learned potential's guess (PET-MAD or PET-OMat) where that lies near the starting structure, and from the starting structure too where the guess goes far. A few collinear magnetic orders are tried wherever a moment survives, and the relaxation keeps the starting symmetry unless such an order lowers it. All this is at 0 K, for perfectly ordered crystals, without zero-point energy, spin–orbit coupling or a Hubbard U. VASP gives the energies, forces and stresses, and our own optimiser moves the atoms and the cell, with the stress corrected for the finite cutoff.", "caveats": ["The ground state's runs didn't search the filling of the open d or f shell, so a state of lower energy, perhaps with a gap, may have been missed."]}, "caution": "Some of these results are doubtful; see the notes after them.", "values": {"volume_Å3_per_atom": 14.05, "density_g_per_cm3": 5.26, "formation_energy_eV_per_atom": -2.923, "band_gap_eV": 0.0, "magnetic_order": "ferromagnetic", "net_spin_moment_μB_per_formula_unit": 6.0, "largest_atomic_spin_moment_μB": 6.0}, "structure": {"origin_choice": 2, "cell": {"a": 7.267, "c": 6.384}, "sites": [["Eu", "4a", 0, 0.75, 0.125], ["V", "4b", 0, 0.25, 0.375], ["O", "16h", 0, 0.0676, 0.2043]], "relaxed_in": "vdW-DF3-opt2", "starting_structure": "a calculated one from the Materials Project", "before_relaxation": {"space_group": "I4_1/amd", "origin_choice": 2, "cell": {"a": 7.295, "c": 6.402}, "sites": [["Eu", "4a", 0, 0.75, 0.125], ["V", "4b", 0, 0.25, 0.375], ["O", "16h", 0, 0.0685, 0.2043]]}}, "notes_on_the_results": {"notes": ["Relaxed EuVO₄: space group I4_1/amd, 12 atoms in the primitive cell, 14.05 Å³ per atom, 5.26 g/cm³", "Neighbours: Eu has 8 O (4 at 2.36 and 4 at 2.49 Å) [distorted EuO₈ triangular dodecahedron]. V has 4 O at 1.72 Å [VO₄ tetrahedron, angles 101 to 114°]. O has 1 V at 1.72 Å and 2 Eu at 2.36 and 2.49 Å. The shortest Eu–V distance is 3.19 Å, Eu–Eu 3.97 Å and V–V 3.97 Å.", "Formation energy: −2.923 eV per atom, from bcc Eu (space group Im-3m, antiferromagnetic in vdW-DF3-opt2), bcc V (space group Im-3m) and O₂ molecules.", "A moment of about 6 μB marks Eu as trivalent, or nearly so. The real trivalent ion has no moment in its ground state, since its orbital moment, which is left out here, cancels its spin. Functionals also tend to put its one empty majority-spin 4f level too low, which can make a gap far too narrow.", "Magnetism: ferromagnetic, with a net moment of 6.00 μB per formula unit (μ₀M = 0.830 T). The moments within atomic spheres, whose radii are about 0.4 of each atom's shortest bond and so grow with it, are Eu 6.00, O −0.05 μB.", "This is the lowest state found from 21 collinear starts. On one structure close to the final one, rougher runs with fewer k-points give the states these energies in meV per Eu, by the share of Eu–Eu pairs that are opposed: parallel, 0; 1/4 at 3.97 Å and 3/4 at 6.01 Å, +19.7; half at 3.97 Å and half at 6.01 Å, +25; 3/4 at 3.97 Å and 1/4 at 6.01 Å, +37; all at 3.97 Å and all at 6.01 Å, +44. With each relaxed and with the full k-points, the best other state (1/4 at 3.97 Å and 1/4 at 6.01 Å) lies 15.0 meV per Eu higher.", "The starting symmetry leaves electrons in a partly filled degenerate level, so strains that split it were tried too, and led to this state.", "Spin–orbit coupling, which is left out here, splits an f shell's levels by itself, so the real crystal may have no such gain and no such distortion.", "Band gap (vdW-DF3-opt2): none, as the valence and conduction bands overlap, by at least 0.11 eV. The density of states at the Fermi level, averaged over about 0.1 eV, is 1.86 per eV per atom. Its spin polarisation is 100%, in favour of the majority spin. It is a half-metal: the minority spin has a gap of 3.14 eV, with the Fermi level 0.65 eV above the gap's lower edge. But vdW-DF3-opt2 puts europium's filled 4f states too high, which often closes a gap, and makes what is said of the two spins unreliable. The electrons here nearly fill whole bands, so the real crystal may well be a semiconductor."], "on_the_method": {"caveats": ["A moment of about 6 μB marks Eu as trivalent, or nearly so. The real trivalent ion has no moment in its ground state, since its orbital moment, which is left out here, cancels its spin. Functionals also tend to put its one empty majority-spin 4f level too low, which can make a gap far too narrow.", "The density of states at the Fermi level, averaged over about 0.1 eV, is 1.86 per eV per atom. Its spin polarisation is 100%, in favour of the majority spin. It is a half-metal: the minority spin has a gap of 3.14 eV, with the Fermi level 0.65 eV above the gap's lower edge. But vdW-DF3-opt2 puts europium's filled 4f states too high, which often closes a gap, and makes what is said of the two spins unreliable."]}}, "run_times": {"this_calculation": ["VASP, vdW-DF3-opt2 single point, 18 runs (12 atoms, spin-polarised): from 72 s (3×3×3 k-mesh, light settings) to 8.3 min (72 k-points, light settings) on 16 vCPUs, summing to 68 min.", "VASP, vdW-DF3-opt2 single point, 13 runs (spin-polarised): from 3.9 min (24 atoms, 48 k-points, light settings) to 3.2 h (48 atoms, 64 k-points) on 32 vCPUs, summing to 6.5 h.", "The learned potential PET-OMat, finite-difference Hessian to precondition DFT's relaxation, 7 runs: from 6 s (12 atoms) to 16 s (48 atoms) on 4 vCPUs (AMD EPYC), summing to 81 s.", "VASP, vdW-DF3-opt2 relaxation, 3 runs (12 atoms, spin-polarised): from 16 min (5×5×5 k-mesh, 6 steps) to 37 min (256 k-points, 5 steps) on 16 vCPUs (AMD EPYC), summing to 76 min.", "VASP, vdW-DF3-opt2 relaxation, 4 runs (spin-polarised): from 18 min (24 atoms, 54 k-points, 4 steps) to 2.4 h (48 atoms, 36 k-points, 5 steps) on 32 vCPUs, summing to 3.4 h.", "VASP, vdW-DF3-opt2 single point with band energies (12 atoms, 256 k-points, bands at 172 k-points, spin-polarised): 20 min on 16 vCPUs (AMD EPYC).", "Together these used 360 vCPU-hours."]}}